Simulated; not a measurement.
{"formula": "Cu3AsO4", "space_group": "P-43m", "property": "Bader charges", "method": {"name": "r²SCAN, with Bader's analysis of the density", "program": "our DFT code", "known_error": "In our tests on over 100 crystals, our DFT code's and VASP's mean charges of an element differed by 0.01 e in the median, and by about 0.3 e at most, in perchlorates, where our DFT code's match a calculation with all the electrons."}, "notes": ["A Bader charge is not an oxidation state: in a salt it's usually smaller, and in an alloy it also counts how the atoms share the space.", "Our own script averages the atoms' charges, and gives any maximum of the density on a bond between two like atoms of a non-metal or metalloid to those atoms.", "Electrons between the atoms, as in an electride, count as an atom's unless the density has a maximum there.", "The remaining notes are on the crystal's structure and ground state.", "r²SCAN binds monovalent Cu in oxides too weakly against divalent Cu and the metal, by about 0.1 eV for each Cu atom in our test against measurement. So it makes Cu₂O unstable against CuO and Cu, though the real one is stable.", "r²SCAN puts Cu's and Ag's filled d levels too high, so such a compound's gap is typically 0.8 to 1.5 eV too narrow, and can close."], "values": {"mean_charges_e": {"Cu": 0.74, "As": 2.67, "O": -1.22}, "mean_basin_volumes_Å3": {"Cu": 13.1, "As": 8.0, "O": 12.1}}, "structure": {"cell": {"a": 4.577}, "sites": [["Cu", "3c", 0, 0.5, 0.5], ["As", "1a", 0, 0, 0], ["O", "4e", 0.2167, 0.2167, 0.2167]], "relaxed_in": "r²SCAN", "starting_structure": "a calculated one from the Open Quantum Materials Database"}, "ground_state": {"method": "r²SCAN", "program": "our DFT code", "energy_above_hull_meV_per_atom": 161, "magnetic_order": "none"}, "run_times": {"this_property": ["Our DFT code, r²SCAN single point with Bader charges (8 atoms, 11×11×11 k-mesh): 14 s on 4 vCPUs (AMD EPYC)."]}}